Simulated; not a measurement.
{"formula": "NiF3", "space_group": "R-3", "property": "magnetic ordering temperature, exchange couplings and magnons", "method": {"name": "r²SCAN+U (U = 2.4 eV on Ni) fit to collinear orders' energies, with a classical Monte Carlo", "program": "The DFT code and UppASD 6.0.2", "known_error": "On oxides and fluorides with a U it was mostly too low, and came within a quarter of the measured ordering temperature for 7 of 9 in our first test but only 1 of 11 in a second, where it gave 0.1 to 2 times the measured one, and it was far too high for a ferromagnetic iodide."}, "notes": ["The couplings are from the energies of collinear orders, with the relaxed crystal held. 20 runs were made, in cells of up to 32 atoms. The k-meshes have 25 to 75 points.", "The Curie–Weiss temperature is much rougher than an ordering temperature, and can have the wrong sign where couplings compete.", "A coupling's neighbours are the number of such pairs that an atom of its first site has, on average.", "With the same couplings, quantum spins S would have mean-field and Curie–Weiss temperatures (S + 1)/S times as large as these classical ones.", "With a U the couplings and magnons may still be too strong. Classical spins order too low, which can hide that in the temperature.", "An element's sites are numbered as they come in the structure.", "The remaining notes are on the crystal's structure and ground state.", "In our tests on five chlorides and bromides, the gap in r²SCAN with a U was up to 1.5 eV too narrow. We have tested no fluoride, whose gap may be several eV too narrow.", "r²SCAN+U can choose the wrong magnetic order, or give one to a crystal that really has none."], "structure": {"cell": {"a": 4.778, "c": 13.001}, "sites": [["Ni", "3a", 0, 0, 0], ["Ni", "3b", 0, 0, 0.5], ["F", "18f", 0.0212, 0.3687, 0.2462]], "relaxed_in": "r²SCAN+U (U = 2.4 eV on Ni)", "starting_structure": "a calculated one from the Materials Project"}, "values": {"curie_temperature_K": 83, "mean_field_temperature_K": 98, "curie_weiss_temperature_K": 98, "model_keeps_the_order": true, "magnon_bandwidth_meV": 38, "spin_wave_stiffness_meV_Å2": 141, "exchange_stiffness_pJ_per_m": 1.3, "mean_spins_with_what_they_induce_μB": {"Ni1": 2.0}, "chief_couplings": [{"pair": "Ni1–Ni1", "distance_Å": 4.78, "neighbours": 6, "J_meV": 1.06}, {"pair": "Ni1–Ni1", "distance_Å": 5.14, "neighbours": 6, "J_meV": 1.59}, {"pair": "Ni1–Ni1", "distance_Å": 7.02, "neighbours": 6, "J_meV": 1.55}]}, "ground_state": {"method": "r²SCAN+U", "program": "dft", "energy_above_hull_meV_per_atom": 0, "magnetic_order": "ferromagnetic"}, "notes_on_the_results": {"notes": ["They are fitted to E = −Σ J e·e over pairs of unit vectors, so a positive J favours parallel spins. There are 7 couplings, out to 9.1 Å, which take in those of longer bonds. Of the couplings, 4 are too small to tell from none, and taken as none. The fit misses the energies by 0.06 meV per spin, where those energies span 19 meV per spin.", "All of one atom's couplings add up to: Ni1 +25.2 meV.", "In the model this order is stable against every small turn, so no spiral, canting or other order lies lower.", "The magnons are from linear spin-wave theory without anisotropy. Their stiffness is the geometric mean of three principal values that run from 130 to 180 meV Å²."]}, "run_times": {"this_property": ["r²SCAN+U single point, 4 runs (spin-polarised): from 15 s (16 atoms, 50 k-points) to 66 s (32 atoms, 25 k-points) on 4 vCPUs (Intel Xeon), summing to 2.6 min.", "r²SCAN+U single point, 16 runs (spin-polarised): from 8 s (16 atoms, 60 k-points) to 70 s (32 atoms, 32 k-points) on 16 vCPUs, summing to 8.3 min.", "UppASD, classical Heisenberg Monte Carlo temperature scan with the model's ground state and spin waves (1 spin and 9 couplings per cell, supercells of some thousands of spins): 16 s on 16 vCPUs (Intel Xeon).", "Together these used 2.5 vCPU-hours."]}}